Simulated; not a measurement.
{"formula": "C14H10MnN6Ni", "space_group": "C2/m", "property": "infrared spectrum", "method": {"name": "r²SCAN+rVV10, from the harmonic vibrations at Γ and the Born charges, with those charges from Berry phases, and with the electronic permittivity in HSE06", "program": "dft", "known_error": "In our tests of r²SCAN on 200 measured infrared and Raman lines of 41 crystals, half of the frequencies were within 1.6% and nine in ten within 7%, soft ones worst, but no intensity was compared with a measurement; none of those tests was on a magnet."}, "notes": ["In our tests HSE06's electronic permittivity was 5% below the measured one in MnO, and 7 to 25% below PBEsol+U's in four oxides.", "By symmetry, the optical modes are 28Ag + 17Bg, seen in Raman spectra alone; and 18Au + 30Bu, seen in infrared spectra alone.", "Only a few kinds of bond are examined in naming a mode's motion, so it may also stretch others.", "The lines are at their harmonic, transverse frequencies, and a negative one is imaginary. Stability away from Γ wasn't calculated. Intensities are areas, averaged over directions and for a mole of the formula as it's written. A relative one has the largest as 100, and is null where symmetry forbids the line. Brackets give the direction of the field that is absorbed. Only the main shares of the kinetic energy are given.", "Harmonic stretches of bonds to H lie several per cent above the real ones.", "The remaining notes are on the crystal's structure and ground state.", "Without a U, the gap in r²SCAN+rVV10 of a compound with moments on an open d shell can be several times too narrow.", "r²SCAN+rVV10 can choose the wrong magnetic order, or give one to a crystal that really has none."], "caution": "Some of these results are doubtful; see the notes after them.", "structure": {"cell": {"a": 15.488, "b": 7.238, "c": 6.935, "beta": 107.54}, "sites": [["Mn", "2a", 0, 0, 0], ["Ni", "2d", 0, 0.5, 0.5], ["C", "4i", 0.1553, 0, 0.7805], ["C", "4i", 0.2077, 0, 0.1279], ["C", "4i", 0.2427, 0, 0.7666], ["C", "4i", 0.2969, 0, 0.127], ["C", "4i", 0.3153, 0, 0.9433], ["C", "8j", 0.0277, 0.322, 0.341], ["N", "4i", 0.1379, 0, 0.9584], ["N", "8j", 0.0424, 0.21, 0.235], ["H", "4i", 0.097, 0, 0.6461], ["H", "4i", 0.1902, 0, 0.2679], ["H", "4i", 0.2539, 0, 0.6197], ["H", "4i", 0.3512, 0, 0.2694], ["H", "4i", 0.3844, 0, 0.9376]], "relaxed_in": "r²SCAN+rVV10", "starting_structure": "a measured one from the Crystallography Open Database"}, "values": {"infrared_active_lines": 48, "strongest_line_cm-1": 2175, "its_intensity_km_per_mol": 416, "total_intensity_km_per_mol": 2434, "highest_polar_longitudinal_frequency_cm-1": 3194, "lines": [{"frequency_cm-1": -47, "symmetry": "Bg", "relative_intensity": null, "raman_active": true, "kinetic_energy": "C 73%, H 20%", "motion": "turns C₅H₅N groups"}, {"frequency_cm-1": 51, "symmetry": "Ag", "relative_intensity": null, "raman_active": true, "kinetic_energy": "C 85%", "motion": "shifts C₅H₅N groups"}, {"frequency_cm-1": 59, "symmetry": "Bg", "relative_intensity": null, "raman_active": true, "kinetic_energy": "N 57%, C 40%", "motion": "shifts CN groups"}, {"frequency_cm-1": 59, "symmetry": "Au (∥ b)", "relative_intensity": 1, "raman_active": false, "kinetic_energy": "C 66%"}, {"frequency_cm-1": 62, "symmetry": "Bu (⊥ b)", "relative_intensity": 0, "raman_active": false, "kinetic_energy": "C 66%"}, {"frequency_cm-1": 70, "symmetry": "Au (∥ b)", "relative_intensity": 0, "raman_active": false, "kinetic_energy": "C 76%, H 22%", "motion": "turns C₅H₅N groups"}, {"frequency_cm-1": 80, "symmetry": "Bg", "relative_intensity": null, "raman_active": true, "kinetic_energy": "C 74%, N 16%", "motion": "shifts C₅H₅N groups"}, {"frequency_cm-1": 89, "symmetry": "Bu (⊥ b)", "relative_intensity": 0, "raman_active": false, "kinetic_energy": "Ni 57%, C 23%"}, {"frequency_cm-1": 102, "symmetry": "Bg", "relative_intensity": null, "raman_active": true, "kinetic_energy": "N 48%, C 43%", "motion": "turns C₅H₅N groups"}, {"frequency_cm-1": 107, "symmetry": "Au (∥ b)", "relative_intensity": 0, "raman_active": false, "kinetic_energy": "N 50%, C 37%", "motion": "turns C₅H₅N groups"}, {"frequency_cm-1": 131, "symmetry": "Ag", "relative_intensity": null, "raman_active": true, "kinetic_energy": "C 73%, N 20%", "motion": "shifts C₅H₅N groups"}, {"frequency_cm-1": 134, "symmetry": "Au (∥ b)", "relative_intensity": 2, "raman_active": false, "kinetic_energy": "N 56%, Mn 19%, C 18%"}, {"frequency_cm-1": 139, "symmetry": "Bu (⊥ b)", "relative_intensity": 12, "raman_active": false, "kinetic_energy": "N 34%, C 34%, Ni 21%"}, {"frequency_cm-1": 153, "symmetry": "Ag", "relative_intensity": null, "raman_active": true, "kinetic_energy": "C 52%, N 35%", "motion": "turns C₅H₅N groups"}, {"frequency_cm-1": 162, "symmetry": "Bg", "relative_intensity": null, "raman_active": true, "kinetic_energy": "N 56%, C 41%", "motion": "shifts CN groups"}, {"frequency_cm-1": 163, "symmetry": "Bu (⊥ b)", "relative_intensity": 9, "raman_active": false, "kinetic_energy": "N 62%, C 27%"}, {"frequency_cm-1": 167, "symmetry": "Au (∥ b)", "relative_intensity": 16, "raman_active": false, "kinetic_energy": "N 66%, Mn 19%", "motion": "shifts CN groups"}, {"frequency_cm-1": 173, "symmetry": "Ag", "relative_intensity": null, "raman_active": true, "kinetic_energy": "N 50%, C 49%", "motion": "shifts CN groups"}, {"frequency_cm-1": 195, "symmetry": "Bu (⊥ b)", "relative_intensity": 27, "raman_active": false, "kinetic_energy": "Mn 42%, N 38%, C 16%"}, {"frequency_cm-1": 210, "symmetry": "Ag", "relative_intensity": null, "raman_active": true, "kinetic_energy": "N 84%", "motion": "shifts CN groups"}, {"frequency_cm-1": 219, "symmetry": "Bu (⊥ b)", "relative_intensity": 15, "raman_active": false, "kinetic_energy": "Mn 61%, C 28%"}, {"frequency_cm-1": 231, "symmetry": "Au (∥ b)", "relative_intensity": 22, "raman_active": false, "kinetic_energy": "Mn 37%, N 30%, Ni 19%"}, {"frequency_cm-1": 252, "symmetry": "Bu (⊥ b)", "relative_intensity": 32, "raman_active": false, "kinetic_energy": "N 43%, Mn 34%, Ni 19%"}, {"frequency_cm-1": 320, "symmetry": "Bg", "relative_intensity": null, "raman_active": true, "kinetic_energy": "C 69%, N 31%", "motion": "turns CN groups"}, {"frequency_cm-1": 331, "symmetry": "Ag", "relative_intensity": null, "raman_active": true, "kinetic_energy": "C 59%, N 41%", "motion": "turns CN groups"}, {"frequency_cm-1": 347, "symmetry": "Bg", "relative_intensity": null, "raman_active": true, "kinetic_energy": "C 72%, N 27%", "motion": "turns CN groups"}, {"frequency_cm-1": 377, "symmetry": "Au (∥ b)", "relative_intensity": 0, "raman_active": false, "kinetic_energy": "C 66%, H 33%", "motion": "bends C₅H₅N groups"}, {"frequency_cm-1": 384, "symmetry": "Bg", "relative_intensity": null, "raman_active": true, "kinetic_energy": "C 67%, H 33%", "motion": "bends C₅H₅N groups"}, {"frequency_cm-1": 413, "symmetry": "Au (∥ b)", "relative_intensity": 0, "raman_active": false, "kinetic_energy": "C 81%, N 18%", "motion": "turns CN groups"}, {"frequency_cm-1": 421, "symmetry": "Au (∥ b)", "relative_intensity": 8, "raman_active": false, "kinetic_energy": "C 48%, N 32%, H 20%", "motion": "bends C₅H₅N groups"}, {"frequency_cm-1": 423, "symmetry": "Bg", "relative_intensity": null, "raman_active": true, "kinetic_energy": "C 47%, N 32%, H 21%", "motion": "bends C₅H₅N groups"}, {"frequency_cm-1": 457, "symmetry": "Au (∥ b)", "relative_intensity": 25, "raman_active": false, "kinetic_energy": "C 69%, N 28%"}, {"frequency_cm-1": 458, "symmetry": "Bu (⊥ b)", "relative_intensity": 24, "raman_active": false, "kinetic_energy": "C 72%, N 25%"}, {"frequency_cm-1": 475, "symmetry": "Bu (⊥ b)", "relative_intensity": 0, "raman_active": false, "kinetic_energy": "C 70%, Ni 19%", "motion": "turns CN groups"}, {"frequency_cm-1": 476, "symmetry": "Bg", "relative_intensity": null, "raman_active": true, "kinetic_energy": "N 57%, C 43%", "motion": "shifts CN groups"}, {"frequency_cm-1": 486, "symmetry": "Ag", "relative_intensity": null, "raman_active": true, "kinetic_energy": "N 57%, C 43%", "motion": "shifts CN groups"}, {"frequency_cm-1": 516, "symmetry": "Ag", "relative_intensity": null, "raman_active": true, "kinetic_energy": "C 89%", "motion": "turns CN groups"}, {"frequency_cm-1": 573, "symmetry": "Au (∥ b)", "relative_intensity": 1, "raman_active": false, "kinetic_energy": "Ni 41%, C 39%, N 20%"}, {"frequency_cm-1": 576, "symmetry": "Bu (⊥ b)", "relative_intensity": 2, "raman_active": false, "kinetic_energy": "Ni 40%, C 38%, N 22%"}, {"frequency_cm-1": 637, "symmetry": "Bu (⊥ b)", "relative_intensity": 10, "raman_active": false, "kinetic_energy": "C 64%, N 28%", "motion": "bends C₅H₅N groups"}, {"frequency_cm-1": 638, "symmetry": "Ag", "relative_intensity": null, "raman_active": true, "kinetic_energy": "C 64%, N 29%", "motion": "bends C₅H₅N groups"}, {"frequency_cm-1": 667, "symmetry": "Bu (⊥ b)", "relative_intensity": 0, "raman_active": false, "kinetic_energy": "C 88%", "motion": "bends C₅H₅N groups"}, {"frequency_cm-1": 668, "symmetry": "Ag", "relative_intensity": null, "raman_active": true, "kinetic_energy": "C 88%", "motion": "bends C₅H₅N groups"}, {"frequency_cm-1": 700, "symmetry": "Au (∥ b)", "relative_intensity": 58, "raman_active": false, "kinetic_energy": "H 73%, C 23%", "motion": "bends C₅H₅N groups"}, {"frequency_cm-1": 708, "symmetry": "Bg", "relative_intensity": null, "raman_active": true, "kinetic_energy": "H 68%, C 26%", "motion": "bends C₅H₅N groups"}, {"frequency_cm-1": 762, "symmetry": "Au (∥ b)", "relative_intensity": 3, "raman_active": false, "kinetic_energy": "C 44%, H 36%, N 20%", "motion": "bends C₅H₅N groups"}, {"frequency_cm-1": 763, "symmetry": "Bg", "relative_intensity": null, "raman_active": true, "kinetic_energy": "H 41%, C 41%, N 18%", "motion": "bends C₅H₅N groups"}, {"frequency_cm-1": 873, "symmetry": "Bg", "relative_intensity": null, "raman_active": true, "kinetic_energy": "H 78%, C 22%", "motion": "bends C₅H₅N groups"}, {"frequency_cm-1": 880, "symmetry": "Au (∥ b)", "relative_intensity": 0, "raman_active": false, "kinetic_energy": "H 78%, C 22%", "motion": "bends C₅H₅N groups"}, {"frequency_cm-1": 957, "symmetry": "Bg", "relative_intensity": null, "raman_active": true, "kinetic_energy": "H 73%, C 26%", "motion": "bends C₅H₅N groups"}, {"frequency_cm-1": 961, "symmetry": "Au (∥ b)", "relative_intensity": 2, "raman_active": false, "kinetic_energy": "H 74%, C 26%", "motion": "bends C₅H₅N groups"}, {"frequency_cm-1": 993, "symmetry": "Au (∥ b)", "relative_intensity": 0, "raman_active": false, "kinetic_energy": "H 67%, C 33%", "motion": "bends C₅H₅N groups"}, {"frequency_cm-1": 997, "symmetry": "Bg", "relative_intensity": null, "raman_active": true, "kinetic_energy": "H 67%, C 33%", "motion": "bends C₅H₅N groups"}, {"frequency_cm-1": 1015, "symmetry": "Au (∥ b)", "relative_intensity": 0, "raman_active": false, "kinetic_energy": "H 73%, C 27%", "motion": "bends C₅H₅N groups"}, {"frequency_cm-1": 1016, "symmetry": "Bg", "relative_intensity": null, "raman_active": true, "kinetic_energy": "H 73%, C 27%", "motion": "bends C₅H₅N groups"}, {"frequency_cm-1": 1031, "symmetry": "Bu (⊥ b)", "relative_intensity": 11, "raman_active": false, "kinetic_energy": "C 63%, N 30%", "motion": "stretches C–C symmetrically"}, {"frequency_cm-1": 1032, "symmetry": "Ag", "relative_intensity": null, "raman_active": true, "kinetic_energy": "C 61%, N 32%", "motion": "stretches C–C symmetrically"}, {"frequency_cm-1": 1052, "symmetry": "Bu (⊥ b)", "relative_intensity": 12, "raman_active": false, "kinetic_energy": "C 75%", "motion": "bends C₅H₅N groups"}, {"frequency_cm-1": 1055, "symmetry": "Ag", "relative_intensity": null, "raman_active": true, "kinetic_energy": "C 76%", "motion": "bends C₅H₅N groups"}, {"frequency_cm-1": 1083, "symmetry": "Ag", "relative_intensity": null, "raman_active": true, "kinetic_energy": "H 56%, C 39%", "motion": "bends C₅H₅N groups"}, {"frequency_cm-1": 1083, "symmetry": "Bu (⊥ b)", "relative_intensity": 8, "raman_active": false, "kinetic_energy": "H 57%, C 38%", "motion": "bends C₅H₅N groups"}, {"frequency_cm-1": 1091, "symmetry": "Ag", "relative_intensity": null, "raman_active": true, "kinetic_energy": "H 54%, C 40%"}, {"frequency_cm-1": 1092, "symmetry": "Bu (⊥ b)", "relative_intensity": 0, "raman_active": false, "kinetic_energy": "H 54%, C 40%"}, {"frequency_cm-1": 1168, "symmetry": "Ag", "relative_intensity": null, "raman_active": true, "kinetic_energy": "H 91%", "motion": "bends C₅H₅N groups"}, {"frequency_cm-1": 1170, "symmetry": "Bu (⊥ b)", "relative_intensity": 6, "raman_active": false, "kinetic_energy": "H 91%", "motion": "bends C₅H₅N groups"}, {"frequency_cm-1": 1236, "symmetry": "Bu (⊥ b)", "relative_intensity": 6, "raman_active": false, "kinetic_energy": "H 76%, C 23%", "motion": "bends C₅H₅N groups"}, {"frequency_cm-1": 1238, "symmetry": "Ag", "relative_intensity": null, "raman_active": true, "kinetic_energy": "H 77%, C 22%", "motion": "bends C₅H₅N groups"}, {"frequency_cm-1": 1321, "symmetry": "Bu (⊥ b)", "relative_intensity": 1, "raman_active": false, "kinetic_energy": "C 63%, N 31%", "motion": "stretches C–N antisymmetrically"}, {"frequency_cm-1": 1323, "symmetry": "Ag", "relative_intensity": null, "raman_active": true, "kinetic_energy": "C 64%, N 31%", "motion": "stretches C–N antisymmetrically"}, {"frequency_cm-1": 1384, "symmetry": "Ag", "relative_intensity": null, "raman_active": true, "kinetic_energy": "H 82%, C 16%", "motion": "bends C₅H₅N groups"}, {"frequency_cm-1": 1385, "symmetry": "Bu (⊥ b)", "relative_intensity": 2, "raman_active": false, "kinetic_energy": "H 82%, C 17%", "motion": "bends C₅H₅N groups"}, {"frequency_cm-1": 1470, "symmetry": "Ag", "relative_intensity": null, "raman_active": true, "kinetic_energy": "C 47%, H 40%"}, {"frequency_cm-1": 1471, "symmetry": "Bu (⊥ b)", "relative_intensity": 34, "raman_active": false, "kinetic_energy": "C 47%, H 40%"}, {"frequency_cm-1": 1510, "symmetry": "Ag", "relative_intensity": null, "raman_active": true, "kinetic_energy": "C 49%, H 47%"}, {"frequency_cm-1": 1510, "symmetry": "Bu (⊥ b)", "relative_intensity": 7, "raman_active": false, "kinetic_energy": "C 49%, H 46%"}, {"frequency_cm-1": 1605, "symmetry": "Bu (⊥ b)", "relative_intensity": 2, "raman_active": false, "kinetic_energy": "C 78%", "motion": "stretches C–C"}, {"frequency_cm-1": 1606, "symmetry": "Ag", "relative_intensity": null, "raman_active": true, "kinetic_energy": "C 78%", "motion": "stretches C–C"}, {"frequency_cm-1": 1634, "symmetry": "Bu (⊥ b)", "relative_intensity": 28, "raman_active": false, "kinetic_energy": "C 83%", "motion": "stretches C–C"}, {"frequency_cm-1": 1634, "symmetry": "Ag", "relative_intensity": null, "raman_active": true, "kinetic_energy": "C 83%", "motion": "stretches C–C"}, {"frequency_cm-1": 2174, "symmetry": "Au (∥ b)", "relative_intensity": 83, "raman_active": false, "kinetic_energy": "C 56%, N 44%", "motion": "stretches C–N"}, {"frequency_cm-1": 2175, "symmetry": "Bu (⊥ b)", "relative_intensity": 100, "raman_active": false, "kinetic_energy": "C 56%, N 44%", "motion": "stretches C–N"}, {"frequency_cm-1": 2186, "symmetry": "Bg", "relative_intensity": null, "raman_active": true, "kinetic_energy": "C 57%, N 43%", "motion": "stretches C–N"}, {"frequency_cm-1": 2207, "symmetry": "Ag", "relative_intensity": null, "raman_active": true, "kinetic_energy": "C 57%, N 43%", "motion": "stretches C–N"}, {"frequency_cm-1": 3108, "symmetry": "Bu (⊥ b)", "relative_intensity": 0, "raman_active": false, "kinetic_energy": "H 92%", "motion": "stretches C–H"}, {"frequency_cm-1": 3109, "symmetry": "Ag", "relative_intensity": null, "raman_active": true, "kinetic_energy": "H 92%", "motion": "stretches C–H"}, {"frequency_cm-1": 3162, "symmetry": "Ag", "relative_intensity": null, "raman_active": true, "kinetic_energy": "H 92%", "motion": "stretches C–H"}, {"frequency_cm-1": 3162, "symmetry": "Bu (⊥ b)", "relative_intensity": 0, "raman_active": false, "kinetic_energy": "H 92%", "motion": "stretches C–H"}, {"frequency_cm-1": 3168, "symmetry": "Ag", "relative_intensity": null, "raman_active": true, "kinetic_energy": "H 92%", "motion": "stretches C–H"}, {"frequency_cm-1": 3168, "symmetry": "Bu (⊥ b)", "relative_intensity": 5, "raman_active": false, "kinetic_energy": "H 92%", "motion": "stretches C–H"}, {"frequency_cm-1": 3179, "symmetry": "Bu (⊥ b)", "relative_intensity": 6, "raman_active": false, "kinetic_energy": "H 92%", "motion": "stretches C–H"}, {"frequency_cm-1": 3180, "symmetry": "Ag", "relative_intensity": null, "raman_active": true, "kinetic_energy": "H 92%", "motion": "stretches C–H"}, {"frequency_cm-1": 3194, "symmetry": "Ag", "relative_intensity": null, "raman_active": true, "kinetic_energy": "H 91%", "motion": "stretches C–H"}, {"frequency_cm-1": 3194, "symmetry": "Bu (⊥ b)", "relative_intensity": 0, "raman_active": false, "kinetic_energy": "H 91%", "motion": "stretches C–H"}]}, "ground_state": {"method": "r²SCAN+rVV10", "program": "dft", "energy_above_hull_meV_per_atom": 228, "magnetic_order": "antiferromagnetic"}, "notes_on_the_results": {"notes": ["The second strongest line, at 2174 cm⁻¹, is 83% as strong as the strongest, so a small error could make them change places.", "The Born charges, as means over directions and each element's atoms, are 2.59 for Mn, −0.38 for Ni, 0.15 for C, −0.85 for N and 0.09 for H. A line's dipole needn't follow from the mean Born charges, since their principal values run from −0.98 to 0.77 for Ni, from −0.45 to 0.84 for C and from −1.49 to −0.50 for N.", "The lowest vibration at Γ, at 47i cm⁻¹, is too near zero to tell whether the crystal would distort.", "The remaining notes are on the crystal's structure and ground state.", "Its volume ends 7% smaller than in the measured structure from which it began. The calculation leaves out thermal and zero-point expansion."]}, "run_times": {"this_property": ["r²SCAN+rVV10 finite-difference Γ-point phonons with their ground state (64 atoms, 24 k-points, spin-polarised): 61 min on 16 vCPUs (AMD EPYC).", "r²SCAN+rVV10 single point with Berry-phase polarisation, 61 runs (64 atoms, 4×4×4 k-mesh, spin-polarised): 35 s to 2.2 min each on 16 vCPUs, summing to 89 min.", "HSE06 single point (64 atoms, 12 k-points, spin-polarised): 89 s on 16 vCPUs (AMD EPYC).", "HSE06 DFPT permittivity and Born charges with their ground state (64 atoms, 12 k-points, further k-points of its own for the field's response, spin-polarised): 14 min on 32 vCPUs (AMD EPYC).", "Together these used 48 vCPU-hours."]}}